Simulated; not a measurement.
{"formula": "LaAcS3", "space_group": "Pnma", "property": "relaxed structure and formation energy", "method": {"name": "r²SCAN+rVV10", "program": "dft", "known_error": "On compounds with a large volume per atom in our tests, it missed measured formation enthalpies by 0.06 eV per atom and volumes by 1.7% on average."}, "notes": ["A learned potential took the relaxation's first steps, and DFT finished it. No distortion of lower symmetry was looked for, except any that an order of spins or orbitals brings, so the crystal may be unstable against one.", "The values with spin–orbit coupling rest on a further run, with no atom moved. All the others leave it out.", "The hull is built from a list of measured and predicted phases of these elements, in the same method. Most of those were relaxed by a learned potential and then loosely by DFT, which in a few left the potential's cell as it was.", "A label such as S1 counts that element's sites, in the structure's order.", "The formation energy is relative to double hcp La, fcc Ac and orthorhombic S₈.", "Actinium has no stable isotope, so this crystal is radioactive.", "The gap in r²SCAN+rVV10 is typically 20 to 30% too narrow, by our tests."], "values": {"formation_energy_eV_per_atom": -2.554, "energy_above_hull_meV_per_atom": 0, "cohesive_energy_eV_per_atom": 6.01, "band_gap_eV": 1.48, "gap_is_direct": true, "least_direct_gap_eV": 1.48, "density_g_per_cm3": 5.84, "volume_Å3_per_atom": 26.3, "magnetic_order": "none", "formation_energy_with_spin_orbit_eV_per_atom": -2.552, "band_gap_with_spin_orbit_eV": 1.46, "least_direct_gap_with_spin_orbit_eV": 1.46, "dimensions_of_bonding": 3, "is_polar": false, "nearest_neighbours_Å": {"La–S": 2.9, "Ac–S": 2.96}, "neighbours": {"La": "7 S at 2.90 to 3.09 Å", "Ac": "8 S at 2.96 to 3.25 Å", "S1": "3 La (2 at 2.92 and 1 at 3.06 Å) and 2 Ac at 3.09 Å", "S2": "1 La at 2.93 Å and 4 Ac (2 at 2.96 and 2 at 3.11 Å)", "S3": "3 La (2 at 2.90 and 1 at 3.09 Å) and 2 Ac at 3.20 and 3.25 Å"}, "lowest_mixture_of_other_formulas": [{"formula": "Ac2S3", "space_group": "Pnma", "share_of_atoms": 0.5, "formation_energy_eV_per_atom": -2.557, "structure_is_by_analogy": true}, {"formula": "La2S3", "space_group": "Pnma", "share_of_atoms": 0.5, "formation_energy_eV_per_atom": -2.538, "structure_is_from": "the Materials Project"}], "energy_above_that_mixture_meV_per_atom": -7}, "structure": {"cell": {"a": 7.695, "b": 4.25, "c": 16.083}, "sites": [["La", "4c", 0.2332, 0.25, 0.0446], ["Ac", "4c", 0.3537, 0.25, 0.7989], ["S", "4c", 0.1296, 0.25, 0.4383], ["S", "4c", 0.3536, 0.25, 0.2171], ["S", "4c", 0.4875, 0.25, 0.6073]], "relaxed_in": "r²SCAN+rVV10", "before_relaxation": {"source": "a calculated one from the Alexandria database", "space_group": "Pnma", "cell": {"a": 7.728, "b": 4.259, "c": 16.142}, "sites": [["La", "4c", 0.2334, 0.25, 0.0443], ["Ac", "4c", 0.3522, 0.25, 0.7985], ["S", "4c", 0.1296, 0.25, 0.438], ["S", "4c", 0.3545, 0.25, 0.2167], ["S", "4c", 0.4862, 0.25, 0.607]]}}, "notes_on_the_results": {"notes": ["Through its 7 S, La shares a face with 1 Ac, edges with 6 La and 4 Ac, and corners with 5 Ac. Through its 8 S, Ac shares faces with 1 La and 4 Ac, edges with 4 La, and corners with 5 La and 4 Ac.", "Another structure of this formula, one built by analogy with a form of LaYS₃, in space group P2_1/m, lies 82 meV per atom above the crystal.", "The relaxed crystal is itself among the listed phases, one from Alexandria.", "No moments survive from a start with parallel spins.", "The band gap is direct, at Γ."]}, "run_times": {"relaxation_and_ground_state": ["The learned potential PET-MAD, first guess at the structure, which DFT may not use (20 atoms): 8 s on 4 vCPUs (Intel Xeon).", "r²SCAN+rVV10 single point, 2 runs (20 atoms): 25 s (12 k-points) and 1.7 min (16 k-points, spin-polarised) on 4 vCPUs (Intel Xeon).", "r²SCAN+rVV10 single point (20 atoms, 80 k-points): 9 s on 16 vCPUs (AMD EPYC).", "r²SCAN+rVV10 relaxation (20 atoms, 16 k-points, 7 steps): 68 s on 16 vCPUs (Intel Xeon).", "r²SCAN+rVV10 single point with band energies (20 atoms, 16 k-points, bands at 44 k-points): 28 s on 16 vCPUs (Intel Xeon).", "r²SCAN+rVV10 single point with band energies (20 atoms, 16 k-points, bands at 4 k-points): 35 s on 4 vCPUs (Intel Xeon).", "r²SCAN+rVV10+SOC single point with band energies (20 atoms, 12 k-points, bands at 13 k-points): 70 s on 16 vCPUs (AMD EPYC).", "Together these used 58 vCPU-minutes."]}}